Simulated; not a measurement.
{"formula": "Y5AuSe4", "space_group": "I4/m", "property": "band gap", "method": {"name": "HSE06, without phonons or spin–orbit coupling, but for the values that name the coupling", "program": "dft", "known_error": "In our tests HSE06 closed several narrow gaps, of up to 0.3 eV, and an optical one of 0.75 eV. A zero can also be false where the real crystal has a lower symmetry."}, "notes": ["The calculation keeps the crystal's symmetry, so it could miss a gap that needs orbitals or charges to order, or atoms to pair."], "values": {"band_gap_eV": 0.0, "band_gap_with_spin_orbit_eV": 0.0}, "structure": {"cell": {"a": 9.175, "c": 5.828}, "sites": [["Y", "2a", 0, 0, 0], ["Y", "8h", 0.2061, 0.4006, 0], ["Au", "2b", 0, 0, 0.5], ["Se", "8h", 0.096, 0.6958, 0]], "relaxed_in": "r²SCAN", "starting_structure": "a calculated one from the Alexandria database"}, "ground_state": {"method": "r²SCAN", "program": "dft", "energy_above_hull_meV_per_atom": 4, "band_gap_eV": 0.0, "band_gap_with_spin_orbit_eV": 0.0, "magnetic_order": "none"}, "notes_on_the_results": {"notes": ["When HSE06 is made self-consistent with spin–orbit coupling, any gap is still under 0.05 eV."]}, "run_times": {"this_property": ["HSE06 single point with band energies (10 atoms, 81 k-points, bands at 9 k-points): 3.7 min on 16 vCPUs (AMD EPYC).", "HSE06+SOC single point with band energies (10 atoms, 81 k-points, bands at 1 k-point): 2.5 min on 32 vCPUs (AMD EPYC).", "Together these used 2.3 vCPU-hours."]}}